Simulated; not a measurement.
{"formula": "K3Pb4Cl12", "space_group": "Im-3", "property": "magnetic ground state among collinear orders", "method": {"name": "r²SCAN+rVV10", "program": "dft", "known_error": "On oxides and halides that come out as metals without a U in our tests, it told rightly whether a magnet has a net moment or is an antiferromagnet in 25 of 44, and gave moments to 32 of 38 that have no magnetic order. Its competing phases and elements may have used any of our builds. Put on one zero, their energies agreed within 0.13 meV per atom in nine of ten, but about one magnetic run in fifty ended in another state."}, "notes": ["The values leave out spin–orbit coupling."], "caution": "Some of these results are doubtful; see the notes after them.", "values": {"magnetic_order": "none", "kind_of_order_is_decided_in_this_method": true, "net_moment_μB_per_formula_unit": 0.0}, "structure": {"cell": {"a": 10.847}, "sites": [["K", "6b", 0, 0.5, 0.5], ["Pb", "8c", 0.25, 0.25, 0.25], ["Cl", "24g", 0, 0.2106, 0.3028]], "relaxed_in": "r²SCAN+rVV10", "starting_structure": "a calculated one from the Alexandria database"}, "ground_state": {"method": "r²SCAN+rVV10", "program": "dft", "energy_above_hull_meV_per_atom": 86}, "notes_on_the_results": {"notes": ["No moments survive from a start with parallel spins.", "In our runs, under 1% of the halogen-rich crystals that began from a measured structure were metals without moments. So the real crystal may distort, split its valences or take moments, and have a gap, though HSE06 seldom opened one in such a metal's own structure."]}}